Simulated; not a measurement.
{"material": "amorphous Al₅₂Si₃₅Hf₁₃ oxide", "nominal_atomic_percent": {"Al": 18.98, "Hf": 4.74, "O": 63.5, "Si": 12.77}, "how_its_cells_were_made": "The learned potential PET-MAD-S 1.6 cooled 6 melts of about 100 atoms (starting temperature 3700 to 4200 K) at 81 to 92 K/ps, with its pressure corrected to DFT's, to 45% of their starting temperature, and then to 300 K in a few ps. VASP, in r²SCAN+rVV10 without spin, then relaxed each glass's atoms and volume at 0 K. Springs kept the hot anions from pairing. So fast a quench leaves more disorder than a real glass has, and the composition may really crystallise or unmix.", "cell": "Number 3 of 6. One cell's values scatter about the glass's.", "atoms_in_the_cell": {"Al": 20, "Hf": 4, "O": 64, "Si": 13}, "structure": {"method": "A learned potential's quench, last relaxed in r²SCAN+rVV10 by our DFT code.", "cubic_cell_side_angstrom": 10.572, "positions_angstrom": {"Al": [[0.79, 8.44, 8.96], [6.39, 7.09, 4.8], [2.71, 4.1, 3.86], [6.0, 1.28, 5.68], [6.01, 9.39, 1.53], [2.05, 0.65, 8.18], [6.87, 6.75, 8.01], [2.5, 8.6, 1.26], [7.08, 6.58, 0.89], [4.24, 6.67, 2.46], [1.64, 0.74, 2.66], [7.69, 10.05, 4.02], [0.93, 6.13, 2.31], [4.95, 5.97, 9.66], [6.5, 4.17, 6.82], [1.19, 1.42, 5.62], [6.92, 1.83, 2.98], [7.06, 1.5, 0.04], [3.99, 0.78, 0.26], [3.67, 2.97, 6.58]], "Hf": [[9.65, 8.43, 0.99], [5.02, 3.86, 1.33], [0.44, 8.97, 4.03], [1.96, 5.35, 7.27]], "O": [[1.11, 4.89, 3.64], [9.98, 9.17, 8.25], [7.4, 1.24, 4.59], [0.66, 6.75, 8.29], [7.85, 3.15, 7.07], [8.52, 6.59, 7.55], [9.8, 9.22, 5.57], [0.39, 5.15, 6.15], [1.05, 8.28, 0.1], [6.1, 7.7, 6.73], [0.71, 0.32, 6.93], [4.55, 0.95, 4.72], [1.33, 9.58, 2.21], [3.64, 7.17, 9.43], [4.57, 7.07, 4.32], [10.37, 7.47, 2.71], [4.93, 9.26, 8.45], [9.3, 7.38, 9.96], [3.9, 4.87, 2.87], [9.49, 10.31, 0.5], [7.47, 8.28, 1.28], [6.34, 3.05, 0.21], [5.83, 5.28, 8.02], [3.12, 6.72, 6.61], [7.01, 3.63, 3.16], [8.21, 5.24, 0.92], [6.19, 10.5, 6.69], [2.02, 7.95, 4.62], [1.55, 3.52, 9.65], [3.5, 1.5, 9.11], [2.49, 6.94, 2.0], [3.53, 2.52, 0.63], [8.08, 1.56, 1.62], [1.32, 0.25, 4.34], [9.25, 10.14, 3.04], [2.28, 9.31, 8.34], [9.14, 4.76, 4.22], [4.06, 9.07, 5.95], [10.12, 2.55, 8.16], [5.38, 5.94, 1.1], [7.02, 6.28, 3.23], [4.56, 8.37, 1.84], [6.8, 5.27, 5.4], [0.25, 5.28, 1.02], [6.5, 10.49, 2.78], [9.59, 4.93, 9.26], [5.74, 0.27, 0.35], [5.39, 2.84, 6.34], [6.49, 6.93, 9.72], [1.0, 1.01, 9.6], [5.21, 2.2, 2.58], [3.37, 9.63, 10.55], [2.68, 2.36, 3.48], [3.4, 0.44, 2.15], [2.91, 4.2, 5.59], [0.28, 2.78, 5.05], [3.26, 3.88, 8.02], [4.05, 4.52, 10.15], [0.22, 1.53, 2.09], [2.6, 1.62, 6.68], [7.9, 1.42, 9.15], [8.78, 0.68, 6.88], [9.81, 2.99, 0.17], [7.2, 8.57, 4.62]], "Si": [[4.03, 1.41, 3.31], [8.62, 1.98, 7.85], [3.42, 7.71, 5.35], [10.57, 4.33, 4.82], [0.29, 2.46, 9.61], [3.16, 3.17, 9.62], [7.55, 4.91, 3.92], [9.87, 10.07, 6.94], [9.47, 0.7, 1.79], [5.38, 9.18, 6.89], [9.62, 6.42, 8.68], [3.61, 8.76, 9.18], [9.56, 4.62, 0.3]]}}, "density": {"method": "The volume that VASP's r²SCAN+rVV10 gave after the learned potential's quench.", "known_error": "It was 4% from the measured density (root mean square) in 45 oxide glasses and dense films.", "g_per_cm3": 3.71}, "thermal_conductivity": {"method": "Calculated by the harmonic theory of Allen and Feldman, in r²SCAN+rVV10 without spin, by our plane-wave PAW DFT code. That relaxed the cell's atoms again at its volume, to 0.003 eV/Å, and found its force constants by perturbation theory, at 500 eV and Γ. They were interpolated to 4×4×4 wavevectors, with the long-ranged forces of the Born charges. A mode's diffusivity sums its couplings to the others by the heat flux, and we gave that sum's delta function a Gaussian's standard deviation of 1.5 meV, which is four spacings of the lower half of the modes. The modes have Bose–Einstein statistics, and the structure is frozen at every temperature. Anharmonicity, the long free paths of sound waves, any electrons' heat and a film's interfaces are left out.", "known_error": "It usually reads low, and it failed its check on films. For about 55 bulk oxide glasses at room temperature, it gave a median 0.8 of the measured value, and 0.65 to 1.1 for eight in ten. About a quarter of those were measured as diffusivities, which we multiplied by our own heat capacities. For 19 oxide and nitride films the median was 0.8 too, but that range was 0.5 to 1.6, and it predicted the changes between one laboratory's films no better than assuming none. In–Zn and In–Ga–Zn oxides read 0.45 to 0.75, and no oxide of Hf or Zr could be checked. Other temperatures are nearly unchecked, and the cold values can be much lower still, as Si₃N₄'s was at 100 K.", "at_300_k_w_per_m_k": 1.01, "along_x_y_and_z_at_300_k_w_per_m_k": [1.07, 1.05, 0.924], "by_temperature_w_per_m_k": {"100 K": 0.434, "150 K": 0.645, "200 K": 0.805, "250 K": 0.925, "300 K": 1.01, "400 K": 1.13, "500 K": 1.21, "600 K": 1.25}}, "dielectric_response": {"method": "Perturbation theory in r²SCAN+rVV10 by our DFT code, on a shifted 2×2×2 mesh, with the ions' part from the harmonic modes at Γ. One soft mode can dominate that part in a cell.", "known_error": "These weren't themselves checked against measurements. In 356 oxide cells both constants were a median 2% above those of a method in VASP, whose static constant erred by about 25% against measured oxides. That one was 1.6 to 1.8 times too high for five of nine films with much La or Zr, and only 0.4 to 0.6 of the four highest measured constants, those of Nb₂O₅, SrTa₂O₆, LaLuO₃ and a bismuth borate.", "electronic_dielectric_constant": 2.81, "static_dielectric_constant": 8.38, "mean_born_charges_e": {"Al": 2.81, "Hf": 4.39, "O": -1.82, "Si": 3.3}}, "run_times": ["r²SCAN+rVV10 relaxation, perturbation theory with a field and Allen–Feldman sums in our DFT code (101 atoms): 458 s on 16 vCPUs (AMD EPYC)."]}